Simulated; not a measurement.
{"property": "core-level binding energies and their shifts (XPS)", "surface": "AlN(0001), with three F for every four top Al atoms", "species": "GaMe3 (trimethylgallium), adsorbed whole. 2 of its C are each bonded to 1 Al of the surface; its Ga is bonded to 1 F of the surface. Within the slab 6 Al–F bonds opened and 1 Al–F bond formed.", "structure_from": "r²SCAN+rVV10 in our DFT code relaxed it, after a search with a learned potential. It's a structure in which the adsorbate stays whole, but not the lowest. In that functional it lies at -2.43 eV from the clean slab and the free adsorbate.", "series": ["Core levels after adsorption of the compounds MMe3 on AlN(0001), with three F for every four top Al atoms, changing the central atom M", "Core levels after adsorption of GaMe3 on F-ended (0001) faces of semiconductors, changing the compound", "Core levels after adsorption of GaMe3 on AlN(0001), changing how the surface is ended"], "slab": "The slab was cut from the bulk crystal, with 4 bilayers, and H on three in four of the back's N atoms, which fills its bands. The lowest 2 bilayers and those H are held. The top's arrangement is the lowest in DFT of several that annealing with the learned potential PET-MAD-S proposed. Here its cell has 48 N, 48 Al, 18 H, 9 F, Ga and 3 C in all, on 1.00 nm², which makes 1.00 of the added species per nm². The slab is undoped, so the field of the crystal's spontaneous polarisation isn't screened by carriers. Its lowest empty level lies at its back, which narrows its gap and can take an adsorbate's electron. In the pattern that was calculated for this cell, two F in three lean into uneven bridges.", "definition": "A binding energy is the energy that takes one electron out of that atom's core shell, with the other electrons relaxed and the nuclei held, as in the main line of an X-ray photoelectron spectrum (XPS). It counts from the clean face's vacuum level, with the substrate's own lines held where they are on the clean face, as spectra are aligned in practice. A measured spectrum counts from the sample's Fermi level, and so lies several eV lower, so it's the distances between the lines here, the substrate's included, that compare with one. A shift is this line less the other, so that a positive one is a higher binding energy. Its initial-state part is the change in the depth of the shell's Kohn–Sham level without a hole, and its final-state part is the rest, which is negative where the hole is better screened. Satellites, multiplets and vibrations are left out.", "method": "Plane-wave PAW DFT in VASP 6.6.1, in r²SCAN, HSE06 and PBEsol, all on that one structure, with a cutoff of 450 eV, real-space projectors, Gaussian smearing of 0.05 eV, the Γ point, and the Coulomb kernel cut off across the vacuum. The PAW files are N_GW, Al_GW, H, F, Ga_d and C. Each energy is the difference of two self-consistent total energies, with and without the hole (ΔSCF). The hole is spherical and has no spin, and the rest of the core is frozen. The runs have no spin. The electron leaves the slab. Our own classical correction turns the thin slab, with a hole in every cell, into a thick solid with one hole. It treats the hole as a charge in a layered dielectric (after Komsa and Pasquarello, Phys. Rev. Lett. 110, 095505, 2013), whose permittivity is the slab's own answer to a field in r²SCAN. With a hole the bands' fillings are held, with few or no empty bands, so VASP's warnings of too few bands and of their order are expected. The energy is minimised until a step gains under 3 meV, or for at most 16 steps (twice, if those still gain over 30), in PBEsol from the ground state's orbitals, and then in each other functional from the last one's. That aims at the state which grows out of the ground state, though where the hole pulls an empty level down, electrons can drift into it. Charges are Bader's, from critic2, and count the hole's own. They're only a rough guide to a shift, since a hole makes its atom's basin swell, and the border between two atoms of one element moves easily. So a species' gain of Bader electrons overstates what the hole draws from the slab, most of all where its atom is bonded to the surface. A bond here is a distance within about 0.4 Å of the sum of two covalent radii.", "scale": "The calculation gives only differences, so each functional is made to match one measured line of each element, which no shift depends on: Ga 2p3/2 at 1116.4 eV from the Fermi level in gallium (as given by the X-Ray Data Booklet), with HSE06 made to match r²SCAN on GaMe3 gas instead; C 1s at 290.84 eV in CH4 gas (as given by Wang and Chong, 2025); Al 2p3/2 at 72.7 eV from the Fermi level in aluminium (as given by Preobrajenski et al., 2021), with HSE06 made to match r²SCAN on AlCl3 gas instead; F 1s at 694.31 eV in HF gas (as given by Beach, 1985); N 1s at 405.52 eV in NH3 gas (as given by Jana and Herbert, 2023). ", "known_errors": "Our lab check was on OH, water and small molecules on oxides, half of them on TiO₂. r²SCAN missed 14 measured shifts between two lines of one element in one sample by 0.30 eV on average, or 11% of their mean size (HSE06 by 0.31 eV and PBEsol by 0.29 eV), and by 1.1 at most, and had the right sign in 14 of the 14 of 0.2 eV or more. It missed 4 distances between lines of unlike elements by 0.34 eV on average, or 0.16% (HSE06 by 0.26 eV and PBEsol by 0.53 eV), and by 0.5 at most. That met our own marks. It had no case like this one, with such a species on this sort of substrate, so these values' errors may be larger. The scale of Ga and Al is set in a metallic crystal, and carries over to other materials less well. On such scales r²SCAN's binding energies of gases were off from measurements by -0.1 to +0.1 eV for Sn, -1.2 to -0.3 eV for Ti, -1.1 to -0.3 eV for Cr, +0.3 to +0.4 eV for Fe and +0.2 to +0.9 eV for Co (at most 0.3%), and no other element was tested. A distance between such a line and another element's has that error too, and shifts between like compounds should be surer. On the molecules by which we chose the PAW files, r²SCAN's shifts differed on average from those of all-electron PySCF, whose whole core relaxes, by 0.04 eV for Ga (2%; 4 molecules; 0.29 eV in the final-state part alone), 0.05 eV for C (1%; 10 molecules; 0.03 eV in the final-state part alone), 0.15 eV for Al (6%; 6 molecules; 0.09 eV in the final-state part alone), 0.03 eV for F (3%; 8 molecules; 0.01 eV in the final-state part alone) and 0.04 eV for N (1%; 8 molecules; 0.02 eV in the final-state part alone). In tests on a few insulators and semiconductors, a line moved by 0.03 eV on average and 0.16 at most with the holes twice as far apart, at the same coverage (21 holes, in PBEsol); by 0.03 eV on average and 0.10 at most with a thicker slab (9 holes, in PBEsol); by 0.01 eV on average and 0.08 at most with a finer k-mesh (15 holes, in PBEsol); by 0.03 eV on average and 0.13 at most with a cutoff of 600 eV and exact projectors (9 holes, in r²SCAN). Between our thin slabs of one compound, the distance of the substrate's own lines from each other varies by up to about 0.4 eV (0.7 in SrTiO₃). No shift of a surface species from a free molecule was checked against measurements, and such a one also has the error of the face's vacuum level. The lines are for this coverage, and include the field of the species in the other cells. In three PBEsol tests outside metals, a quarter of the coverage moved a line by 0.14 to 0.37 eV, or 14 to 27% of the species' change to the vacuum level. A line also depends on its structure: bonds 0.02 Å shorter moved one molecule's Hf 4f by 0.22 eV.", "not_calculated": "The lines of 1 further sort of atom in or beside the species.", "substrate": {"about": "Its own lines are of a hole on one atom near the clean slab's middle, which is only 5 Å under its outermost atoms, moved by their initial-state shifts to the mean of that element's atoms there.", "doubt": "This polar slab has a field of its own, which tilted the inner levels by about 0.38 eV a bilayer in a PBEsol test of one ending. That lowers the top's lines against the substrate's own by roughly 0.55 eV, which isn't taken out, and can be most of a shift.", "binding_energy_eV": {"Al 2p3/2": {"r²SCAN": 80.04, "HSE06": 80.06, "PBEsol": 79.88}, "N 1s": {"r²SCAN": 403.33, "HSE06": 403.48, "PBEsol": 403.47}}, "standard_deviation_of_those_atoms'_levels_in_r²SCAN_eV": {"Al": 0.25, "N": 0.09}, "electronic_permittivity_in_the_slab's_middle_in_r²SCAN": 4.4, "change_of_the_vacuum_level_from_the_clean_face's_in_r²SCAN_eV": 0.13}, "lines": [{"line": "Ga 2p3/2", "atom": "Ga1", "which_is": "Ga in GaMe3, bonded to 3 C, and to F of the surface", "atoms_like_it_with_itself": 1, "bond_lengths_ang": {"C": [1.92, 2.0, 2.1], "surface F": [1.97]}, "height_over_the_clean_face's_outermost_heavy_atom_ang": 1.0, "binding_energy_eV": {"r²SCAN": 1123.75, "HSE06": 1123.82, "PBEsol": 1123.6}, "shifts": [{"from": "free GaMe3's Ga bonded to 3 C", "eV": {"r²SCAN": 0.59, "HSE06": 0.66, "PBEsol": 0.53}, "initial-state_part_in_r²SCAN_eV": 1.65, "final-state_part_in_r²SCAN_eV": -1.06}], "in_r²SCAN": {"bader_charge_without_and_with_the_hole_e": [1.45, 1.73], "species'_gain_of_bader_electrons_with_the_hole": 0.19, "correction_for_the_hole's_images_already_included_eV": 3.54}}, {"line": "C 1s", "atom": "C2", "which_is": "C in GaMe3, bonded to 3 H and Ga, and to Al of the surface", "atoms_like_it_with_itself": 1, "bond_lengths_ang": {"H": [1.09, 1.1, 1.11], "Ga": [2.1], "surface Al": [2.08]}, "height_over_the_clean_face's_outermost_heavy_atom_ang": 0.4, "binding_energy_eV": {"r²SCAN": 289.78, "HSE06": 289.84, "PBEsol": 289.87}, "shifts": [{"from": "free GaMe3's C bonded to 3 H and Ga", "eV": {"r²SCAN": 0.2, "HSE06": 0.25, "PBEsol": 0.19}, "initial-state_part_in_r²SCAN_eV": 1.57, "final-state_part_in_r²SCAN_eV": -1.37}], "in_r²SCAN": {"bader_charge_without_and_with_the_hole_e": [-0.95, -1.5], "species'_gain_of_bader_electrons_with_the_hole": 0.19, "correction_for_the_hole's_images_already_included_eV": 3.43}}, {"line": "C 1s", "atom": "C3", "which_is": "C in GaMe3, bonded to 3 H and Ga, and to Al of the surface", "atoms_like_it_with_itself": 1, "bond_lengths_ang": {"H": [1.1, 1.1, 1.11], "Ga": [2.0], "surface Al": [2.13]}, "height_over_the_clean_face's_outermost_heavy_atom_ang": 0.4, "binding_energy_eV": {"r²SCAN": 290.24, "HSE06": 290.31, "PBEsol": 290.3}, "shifts": [{"from": "free GaMe3's C bonded to 3 H and Ga", "eV": {"r²SCAN": 0.66, "HSE06": 0.71, "PBEsol": 0.63}, "initial-state_part_in_r²SCAN_eV": 2.08, "final-state_part_in_r²SCAN_eV": -1.42}], "in_r²SCAN": {"bader_charge_without_and_with_the_hole_e": [-0.91, -1.48], "species'_gain_of_bader_electrons_with_the_hole": 0.17, "correction_for_the_hole's_images_already_included_eV": 3.42}}, {"line": "C 1s", "atom": "C4", "which_is": "C in GaMe3, bonded to 3 H and Ga", "atoms_like_it_with_itself": 1, "bond_lengths_ang": {"H": [1.09, 1.09, 1.09], "Ga": [1.92]}, "height_over_the_clean_face's_outermost_heavy_atom_ang": 2.7, "binding_energy_eV": {"r²SCAN": 289.53, "HSE06": 289.55, "PBEsol": 289.66}, "shifts": [{"from": "free GaMe3's C bonded to 3 H and Ga", "eV": {"r²SCAN": -0.05, "HSE06": -0.04, "PBEsol": -0.02}, "initial-state_part_in_r²SCAN_eV": 0.86, "final-state_part_in_r²SCAN_eV": -0.91}], "in_r²SCAN": {"bader_charge_without_and_with_the_hole_e": [-0.42, -1.23], "species'_gain_of_bader_electrons_with_the_hole": 0.13, "correction_for_the_hole's_images_already_included_eV": 3.84}}, {"line": "Al 2p3/2", "atom": "Al5", "which_is": "surface Al bonded to 3 N, and to C of the species", "atoms_like_it_with_itself": 1, "bond_lengths_ang": {"N": [1.9, 1.9, 1.91], "species C": [2.08]}, "height_over_the_clean_face's_outermost_heavy_atom_ang": -1.7, "binding_energy_eV": {"r²SCAN": 79.9, "HSE06": 79.92, "PBEsol": 79.74}, "shifts": [{"from": "the substrate's own line", "eV": {"r²SCAN": -0.14, "HSE06": -0.14, "PBEsol": -0.14}, "initial-state_part_in_r²SCAN_eV": -0.18, "final-state_part_in_r²SCAN_eV": 0.04}], "in_r²SCAN": {"bader_charge_without_and_with_the_hole_e": [2.38, 2.56], "correction_for_the_hole's_images_already_included_eV": 3.15}}, {"line": "Al 2p3/2", "atom": "Al6", "which_is": "surface Al bonded to 3 N, and to C of the species", "atoms_like_it_with_itself": 1, "bond_lengths_ang": {"N": [1.88, 1.88, 1.88], "species C": [2.13]}, "height_over_the_clean_face's_outermost_heavy_atom_ang": -1.7, "binding_energy_eV": {"r²SCAN": 80.4, "HSE06": 80.43, "PBEsol": 80.2}, "shifts": [{"from": "the substrate's own line", "eV": {"r²SCAN": 0.36, "HSE06": 0.37, "PBEsol": 0.32}, "initial-state_part_in_r²SCAN_eV": 0.25, "final-state_part_in_r²SCAN_eV": 0.11}], "in_r²SCAN": {"bader_charge_without_and_with_the_hole_e": [2.4, 2.63], "correction_for_the_hole's_images_already_included_eV": 3.13}}, {"line": "F 1s", "atom": "F7", "which_is": "surface F bonded to Al, and to Ga of the species", "atoms_like_it_with_itself": 1, "bond_lengths_ang": {"Al": [1.72], "species Ga": [1.97]}, "height_over_the_clean_face's_outermost_heavy_atom_ang": -0.1, "binding_energy_eV": {"r²SCAN": 692.19, "HSE06": 692.12, "PBEsol": 692.1}, "in_r²SCAN": {"bader_charge_without_and_with_the_hole_e": [-0.83, -0.05], "correction_for_the_hole's_images_already_included_eV": 3.33}}, {"line": "Al 2p3/2", "atom": "Al8", "which_is": "surface Al bonded to 3 N", "atoms_like_it_with_itself": 1, "bond_lengths_ang": {"N": [1.82, 1.82, 1.83]}, "height_over_the_clean_face's_outermost_heavy_atom_ang": -2.1, "binding_energy_eV": {"r²SCAN": 80.77, "HSE06": 80.84, "PBEsol": 80.59}, "shifts": [{"from": "the substrate's own line", "eV": {"r²SCAN": 0.73, "HSE06": 0.78, "PBEsol": 0.71}, "initial-state_part_in_r²SCAN_eV": 0.53, "final-state_part_in_r²SCAN_eV": 0.2}], "in_r²SCAN": {"bader_charge_without_and_with_the_hole_e": [2.38, 2.59], "correction_for_the_hole's_images_already_included_eV": 3.03}}, {"line": "Al 2p3/2", "atom": "Al9", "which_is": "surface Al bonded to F and 3 N", "atoms_like_it_with_itself": 1, "bond_lengths_ang": {"F": [1.66], "N": [1.89, 1.9, 1.91]}, "height_over_the_clean_face's_outermost_heavy_atom_ang": -1.7, "binding_energy_eV": {"r²SCAN": 79.6, "HSE06": 79.61, "PBEsol": 79.44}, "shifts": [{"from": "the substrate's own line", "eV": {"r²SCAN": -0.44, "HSE06": -0.45, "PBEsol": -0.44}, "initial-state_part_in_r²SCAN_eV": -0.84, "final-state_part_in_r²SCAN_eV": 0.4}], "in_r²SCAN": {"bader_charge_without_and_with_the_hole_e": [2.43, 2.79], "correction_for_the_hole's_images_already_included_eV": 3.11}}], "agreement_of_the_functionals": {"shifts_whose_sign_they_agree_on": 7, "shifts_whose_sign_they_disagree_on": 0, "other_shifts_within_0.1_eV_of_zero_in_one_or_more": 1, "their_mean_span": "0.05 eV, or 14% of the shifts' mean size"}, "clean_face's_top_atoms'_binding_energies_in_r²SCAN_eV": ["F bonded to Al, 0.0 Å deep: 690.78", "Al bonded to 3 N and 2 F, 1.7 Å deep: 81.33", "F bonded to 2 Al, 0.5 Å deep: 692.13", "Al bonded to F and 3 N, 1.7 Å deep: 80.08", "Al bonded to F and 3 N, 1.8 Å deep: 80.69"], "structure": {"about": "In Å, with z along the outward normal. The atoms with lines are numbered, and the rest of the species and the slab's nearest atoms follow.", "cell_ang": [[10.752, 0.0, 0.0], [-5.376, 9.311, 0.0], [0.0, 0.0, 25.0]], "atoms": ["Ga1 0.00 0.00 0.00", "C2 -0.98 -1.77 -0.55", "C3 1.91 -0.03 -0.59", "C4 -0.61 0.52 1.75", "Al5 -0.87 -1.62 -2.63", "Al6 1.83 -0.07 -2.72", "F7 -0.83 1.42 -1.09", "Al8 -0.86 4.59 -3.02", "Al9 4.52 1.49 -2.70", "H -1.92 -1.53 -0.07", "H -0.25 -2.13 0.20", "H -1.16 -2.81 -0.89", "H 2.46 0.88 -0.87", "H 2.41 -0.97 -0.90", "H 2.31 -0.07 0.43", "H -0.35 -0.24 2.50", "H -0.15 1.47 2.04", "H -1.69 0.63 1.73", "F 4.46 1.49 -1.05", "Al -0.87 1.47 -2.81", "N 0.93 4.59 -3.35", "N -1.77 6.13 -3.33", "N -1.75 3.03 -3.35", "N 0.93 1.47 -3.33", "N 3.61 -0.08 -3.32", "N 0.92 -1.61 -3.28", "N 6.31 1.49 -3.32", "N 3.60 3.03 -3.33", "N -1.76 -3.16 -3.32", "N -1.76 -0.08 -3.32", "F 4.50 4.61 -1.06", "F 4.44 -1.71 -1.04", "F 1.80 -3.09 -1.03", "F 1.63 2.98 -1.05", "F -3.46 -0.08 -1.03", "F 1.76 6.08 -1.05", "Al 4.50 4.57 -2.72", "N -0.87 4.59 -5.81", "Al 4.53 -1.62 -2.69", "Al 0.95 4.59 -5.24", "Al -1.78 6.16 -5.22", "Al -1.78 3.01 -5.25"]}, "run_times": ["the ground state of a slab in VASP, in PBEsol and then r²SCAN and then HSE06, with its answer to a field (127 atoms): 1,234 s on 16 vCPUs (AMD EPYC).", "a core hole of a slab in VASP, in PBEsol and then r²SCAN and then HSE06, 9 runs (127 atoms): 359 to 715 s each on 16 vCPUs (AMD EPYC, Intel Xeon)."]}